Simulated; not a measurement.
{"film": "amorphous TiO₂", "guest": "Al", "charge": "+3", "method": "Plane-wave PAW DFT in our DFT code, at Γ, in fixed periodic cells with one added atom of the guest. Many starts were proposed by a learned potential, and r²SCAN found every structure here, with a cutoff of 330 eV, coarse grids and a held total spin. Energies are single points at those structures, with a free spin and the program's search for lower electronic states, in r²SCAN, r²SCAN+rVV10 and PBEsol at 570 eV, and in HSE06 and DD-PBE0 at 510 eV. (The cutoffs are smooth, and the program's warnings quote their upper ends, 10% higher.) Another method may prefer another site, spin or path than r²SCAN's. DD-PBE0 is PBE0 with 1/ε∞ of exact exchange, here 0.18. A full shell with a wide gap was tested for a magnetic state only in r²SCAN. There is no spin–orbit coupling, and no thermal or zero-point term. A cell's highest filled and lowest empty Kohn–Sham levels are given where they lie at the guest, shifted for its images, which can put them outside the gap.", "cells": "The film is modelled by 6 periodic cells, with no surface, which were chosen from 8 for a low energy and a wide gap. First the learned potential PET-MAD-S 1.6 quenched them from the melt at a median rate of about 50 K/ps, with springs to keep hot anions from pairing. r²SCAN, in an earlier build of our DFT code, then aged each by keeping whichever of over 100 local disturbances lowered it, and r²SCAN+rVV10 relaxed it to zero stress. This record uses 3 of them.", "check_against_measurements": "This film and charge haven't been checked. In the method's main check, which it missed, singly charged ions' barriers in SiO₂ and As₂Se₃ were about a quarter too low. Six looser comparisons were from 56% too low to 31% too high, and four disputed or doubtful measurements were missed by factors of 2 to 9.", "known_errors": "Cells' barriers scatter by a median 21% of their mean. A missed chain leaves a barrier too high, and a missed site too low. Searched twice as hard from another seed, 11 barriers under 2.8 eV moved by a mean of 7% (37% at worst). Higher ones are usually too high: 11 moved by a mean of 12% (39% at worst), mostly downwards. The RPA, at r²SCAN's structures, differed from 113 full shells' barriers by a mean of 4%, and VASP's r²SCAN from 14 barriers by 1%. In cells four times as large, 9 barriers at charge +1 moved by a mean of 1.4%, and 3 other saddles weren't found again. Real films have rarer and deeper traps, and other defects, than a few small cells do.", "film_alone": {"atoms_in_a_cell": {"O": 72, "Ti": 36}, "density_g_per_cm3": 3.83, "r²SCAN_permittivity_at_Γ_as_a_median_of_three_cells": {"static": 33.0, "optical": 5.44}, "gap_at_Γ_eV": {"r²SCAN": 3.01, "r²SCAN+rVV10": 3.01, "PBEsol": 2.63, "HSE06": 4.2, "DD-PBE0": 4.3}}, "definitions": "A cell's barrier is the highest top on the lowest chain of hops found that takes the guest from its lowest site to a site at least 10 Å away, and counts from the lowest site. The search, in r²SCAN, pulled the guest from the low sites in many directions, ran elastic bands between some of them, converged the saddles that mattered, and relaxed to both sides of each. The other methods were run only at the first site and r²SCAN's one or two highest tops, so they can miss their own highest. It's that atom's own barrier, with no field and no other defect. The charge is the whole cell's, and the barrier has no correction for its images. The film's strain energy is that of its atoms as they stand, with the guest taken away, over the untouched film. Its lasting change compares the last site with the first, each emptied and relaxed. Two of the film's atoms count as bonded up to 0.33 Å over their covalent radii's sum, unless both are Si, Ge, B or P and they share two or more N, O or C neighbours. A bond is listed as broken or made only if their distance also changes by over 0.5 Å, and a metal's contacts with metals, Si or Ge aren't listed.", "this_charge's_mean_energy_over_the_stablest_at_mid-gap_eV": {"r²SCAN": 0.0, "HSE06": 0.0}, "mean_barrier_eV": {"r²SCAN": 2.45, "r²SCAN+rVV10": 2.45, "PBEsol": 2.39, "HSE06": 2.64, "DD-PBE0": 2.54}, "methods_spread_percent_of_r²SCAN's": 10, "methods_agree_on_the_cells'_order": false, "rates": {"about": "log₁₀ of the rate a second of such a move, from each method's mean barrier, with an assumed prefactor of 10¹³ a second, no field, and the film and the charge unchanged. An error of 0.2 eV is 1.5 powers of ten at 400 °C.", "100 °C": {"r²SCAN": -20.1, "r²SCAN+rVV10": -20.1, "PBEsol": -19.3, "HSE06": -22.7, "DD-PBE0": -21.3, "r²SCAN's_slowest_and_fastest_cells": [-22.0, -18.2]}, "400 °C": {"r²SCAN": -5.3, "r²SCAN+rVV10": -5.3, "PBEsol": -4.9, "HSE06": -6.8, "DD-PBE0": -6.0, "r²SCAN's_slowest_and_fastest_cells": [-6.4, -4.3]}}, "by_cell": {"cell 1": {"search": "14 paths that a learned potential proposed, 584 pulls and 19 bands met 280 sites and 72 converged saddles, in 20,798 force calls, of which the last 3,795 gained little or nothing. It had gone on from a lower site that was found after it first ended.", "barrier_eV": {"r²SCAN": 2.31, "r²SCAN+rVV10": 2.3, "PBEsol": 2.23, "HSE06": 2.53, "DD-PBE0": 2.41, "RPA on r²SCAN's orbitals, at Γ only, with a screening cutoff of 400 eV": 2.16}, "r²SCAN": {"lowest_site": {"film's_bonds_changed": {"broken": {"Ti–O": 6}, "made": {"Ti–O": 5}}, "neighbours_Å": "O 1.77, O 1.82, O 1.85, O 1.89, O 1.91", "guest's_Bader_charge_e": 2.59, "cell's_moment_μB": 0, "film's_strain_energy_eV": 4.28, "atoms_within_3.6_Å_of_the_guest_xyz": "O -1.14 1.22 -0.60; O 0.48 -0.96 -1.47; O -0.87 -0.47 1.56; O 1.24 1.42 -0.14; O 1.45 -0.95 0.81; Ti 2.73 0.23 -0.58; Ti -0.03 2.87 -0.57; Ti 1.57 -2.55 -0.37; Ti 0.94 -0.70 2.78; O -0.15 -3.16 0.22; O 0.94 1.18 2.79; Ti -2.42 0.01 2.45; Ti -2.18 1.66 -2.13; O -0.84 1.01 -3.26; O -0.39 3.31 1.22; O -2.47 -2.54 0.25; O 3.04 -1.54 -1.05; O 2.33 1.09 -2.48"}, "highest_top": {"distance_from_the_lowest_site_Å": 5.8, "film's_bonds_changed_since_then": {"broken": {"Ti–O": 6}, "made": {"Ti–O": 5}}, "neighbours_Å": "O 1.68, O 1.70, O 1.72, O 2.12, O 2.42", "guest's_Bader_charge_e": 2.57, "cell's_moment_μB": 0, "film's_strain_energy_eV": 5.29, "atoms_within_3.6_Å_of_the_guest_xyz": "O 1.21 1.04 -0.54; O -0.65 -1.39 -0.74; O -1.06 0.08 1.36; O -1.49 0.95 -1.16; O 1.85 -1.20 0.98; Ti -2.28 -1.24 0.33; Ti -0.14 2.14 -1.81; Ti 2.62 0.85 0.74; O 1.60 0.78 2.43; Ti -0.91 1.17 2.92; O -0.31 3.30 -0.51; Ti -0.66 -3.01 -1.74; Ti 2.22 -2.79 0.02"}, "hops": [{"top_eV": 1.84, "top_is": "the highest point of a pull or a band, as no saddle converged", "neighbours_at_the_top_Å": "O 1.76, O 1.84, O 1.86, O 1.88", "next_site_eV": 0.66, "neighbours_there_Å": "O 1.79, O 1.79, O 1.82, O 1.92, O 1.98", "guest_moves_Å": 3.7, "film's_largest_move_Å": 0.5, "lesser_sites_passed": 6}, {"top_eV": 1.98, "top_is": "the highest point of a pull or a band, as no saddle converged", "neighbours_at_the_top_Å": "O 1.78, O 1.79, O 1.91, O 1.92, O 2.09", "next_site_eV": 0.58, "neighbours_there_Å": "O 1.81, O 1.82, O 1.82, O 1.88, O 1.89", "guest_moves_Å": 0.1, "film's_largest_move_Å": 0.6}, {"top_eV": 2.21, "neighbours_at_the_top_Å": "O 1.80, O 1.81, O 1.83, O 1.92, O 1.98", "next_site_eV": 0.26, "neighbours_there_Å": "O 1.78, O 1.80, O 1.86, O 1.87, O 1.97", "guest_moves_Å": 3.7, "film's_largest_move_Å": 0.8, "lesser_sites_passed": 4}, {"top_eV": 2.31, "neighbours_at_the_top_Å": "O 1.75, O 1.81, O 1.89, O 1.91, O 2.31", "next_site_eV": 0.77, "neighbours_there_Å": "O 1.79, O 1.82, O 1.82, O 1.86, O 1.95", "guest_moves_Å": 3.7, "film's_largest_move_Å": 0.7, "lesser_sites_passed": 3}, {"top_eV": 2.31, "neighbours_at_the_top_Å": "O 1.68, O 1.70, O 1.72, O 2.12, O 2.42", "next_site_eV": 1.04, "neighbours_there_Å": "O 1.80, O 1.85, O 1.85, O 1.88, O 1.90", "guest_moves_Å": 3.7, "film's_largest_move_Å": 1.4, "lesser_sites_passed": 5}, {"top_eV": 2.3, "neighbours_at_the_top_Å": "O 1.76, O 1.78, O 1.81, O 1.89", "next_site_eV": 1.05, "neighbours_there_Å": "O 1.81, O 1.82, O 1.85, O 1.85", "guest_moves_Å": 3.8, "film's_largest_move_Å": 0.9, "lesser_sites_passed": 2}], "film's_bonds_changed_at_the_end": {"broken": {"Ti–O": 5}, "made": {"Ti–O": 5}}, "lasting_change_in_the_film_eV": -0.52}}, "cell 2": {"search": "9 paths that a learned potential proposed, 221 pulls and 10 bands met 154 sites and 42 converged saddles, in 9,119 force calls, of which the last 3,681 gained little or nothing.", "barrier_eV": {"r²SCAN": 2.59, "r²SCAN+rVV10": 2.6, "PBEsol": 2.55, "HSE06": 2.56, "DD-PBE0": 2.56}, "r²SCAN": {"lowest_site": {"film's_bonds_changed": {"broken": {"Ti–O": 4}, "made": {"Ti–O": 3}}, "neighbours_Å": "O 1.80, O 1.82, O 1.87, O 1.90, O 1.91", "guest's_Bader_charge_e": 2.59, "cell's_moment_μB": 0, "film's_strain_energy_eV": 3.97, "atoms_within_3.6_Å_of_the_guest_xyz": "O 0.75 -1.21 1.10; O 1.55 0.89 -0.38; O -1.74 -0.30 0.60; O -0.46 -0.14 -1.83; O -0.31 1.60 1.00; Ti -2.24 1.75 0.31; O -1.26 2.36 -1.19; Ti 1.59 2.41 0.80; O 2.10 -1.17 -2.05; Ti 2.50 -0.83 1.92; Ti -1.79 1.05 -2.53; Ti -2.55 -1.91 0.78; Ti 3.07 0.10 -1.26; O 2.42 1.12 2.02; Ti 0.64 -1.23 -3.15; O -3.20 0.91 -1.08; Ti 0.31 -3.03 1.83; O -2.06 -2.82 -0.72; Ti -0.68 1.90 2.94"}, "highest_top": {"distance_from_the_lowest_site_Å": 5.4, "film's_bonds_changed_since_then": {"broken": {"Ti–O": 7}, "made": {"Ti–O": 6}}, "neighbours_Å": "O 1.66, O 1.70, O 1.70", "guest's_Bader_charge_e": 2.56, "cell's_moment_μB": 0, "film's_strain_energy_eV": 5.08, "atoms_within_3.6_Å_of_the_guest_xyz": "O -1.14 -1.14 0.41; O -0.12 1.69 0.14; O 1.56 -0.66 0.16; O -2.85 0.78 0.00; Ti -1.84 2.26 0.71; Ti 1.46 -2.71 0.11; Ti -2.78 -0.90 1.09; O 0.74 -2.41 1.87; O -2.20 -0.32 -2.22; Ti 3.24 -0.25 -0.52; O 2.59 1.91 -0.73; O 0.28 -1.58 -2.90; Ti 1.54 3.04 0.33; O 0.16 -3.39 -0.96"}, "hops": [{"top_eV": 2.57, "neighbours_at_the_top_Å": "O 1.72, O 1.73, O 1.76, O 1.78", "next_site_eV": 1.73, "neighbours_there_Å": "O 1.72, O 1.77, O 1.78, O 1.80", "guest_moves_Å": 2.4, "film's_largest_move_Å": 2.2, "lesser_sites_passed": 1}, {"top_eV": 2.51, "neighbours_at_the_top_Å": "O 1.72, O 1.74, O 1.78, O 2.33, O 2.35", "next_site_eV": 0.41, "neighbours_there_Å": "O 1.86, O 1.89, O 1.90, O 1.91, O 1.99", "guest_moves_Å": 3.2, "film's_largest_move_Å": 0.9, "lesser_sites_passed": 4}, {"top_eV": 2.59, "neighbours_at_the_top_Å": "O 1.66, O 1.70, O 1.70", "next_site_eV": 0.8, "neighbours_there_Å": "O 1.75, O 1.76, O 1.77, O 1.79", "guest_moves_Å": 3.6, "film's_largest_move_Å": 1.6, "lesser_sites_passed": 3}, {"top_eV": 2.4, "top_is": "the highest point of a pull or a band, as no saddle converged", "neighbours_at_the_top_Å": "O 1.75, O 1.77, O 1.83, O 1.88", "next_site_eV": 0.82, "neighbours_there_Å": "O 1.79, O 1.83, O 1.87, O 1.92, O 1.93", "guest_moves_Å": 3.3, "film's_largest_move_Å": 1.6, "lesser_sites_passed": 5}, {"top_eV": 2.3, "neighbours_at_the_top_Å": "O 1.74, O 1.75, O 1.76, O 2.36, O 2.45", "next_site_eV": 1.04, "neighbours_there_Å": "O 1.75, O 1.78, O 1.81, O 1.84", "guest_moves_Å": 4.3, "film's_largest_move_Å": 1.9, "lesser_sites_passed": 8}, {"top_eV": 2.46, "neighbours_at_the_top_Å": "O 1.78, O 1.82, O 1.82, O 1.91", "next_site_eV": 1.73, "neighbours_there_Å": "O 1.76, O 1.85, O 1.88, O 1.91, O 1.91", "guest_moves_Å": 1.7, "film's_largest_move_Å": 1.7}], "film's_bonds_changed_at_the_end": {"broken": {"Ti–O": 11}, "made": {"Ti–O": 9}}, "lasting_change_in_the_film_eV": -0.07}}, "cell 3": {"search": "18 paths that a learned potential proposed, 600 pulls and 25 bands met 230 sites and 78 converged saddles, in 20,715 force calls, of which the last 3,684 gained little or nothing. It had gone on from a lower site that was found after it first ended.", "barrier_eV": {"r²SCAN": 2.45, "r²SCAN+rVV10": 2.43, "PBEsol": 2.39, "HSE06": 2.82, "DD-PBE0": 2.66}, "r²SCAN": {"lowest_site": {"film's_bonds_changed": {"broken": {"Ti–O": 7}, "made": {"Ti–O": 5}}, "neighbours_Å": "O 1.80, O 1.83, O 1.84, O 1.87, O 1.93", "guest's_Bader_charge_e": 2.6, "cell's_moment_μB": 0, "film's_strain_energy_eV": 4.72, "atoms_within_3.6_Å_of_the_guest_xyz": "O 0.60 1.23 -1.17; O 1.31 0.13 1.27; O -1.32 0.09 1.28; O 0.35 -1.66 -0.79; O -1.58 -0.05 -1.10; Ti -3.07 -0.06 0.26; Ti -1.52 -2.22 -1.66; Ti 1.96 1.23 -2.27; O -2.61 -2.05 -0.08; Ti 1.39 -2.26 -2.19; Ti 1.47 -0.92 2.99; Ti 2.91 1.19 1.44; O 1.37 -0.67 -3.17; Ti -2.01 0.71 -2.80; O 3.27 0.38 -1.37; O -0.42 -1.44 3.25"}, "highest_top": {"distance_from_the_lowest_site_Å": 10.2, "film's_bonds_changed_since_then": {"broken": {"Ti–O": 4}, "made": {"Ti–O": 10}}, "neighbours_Å": "O 1.75, O 1.77, O 1.82, O 1.84", "guest's_Bader_charge_e": 2.58, "cell's_moment_μB": 0, "film's_strain_energy_eV": 4.37, "atoms_within_3.6_Å_of_the_guest_xyz": "O -1.42 -1.02 0.04; O 1.36 -1.10 0.25; O 0.76 1.05 1.28; O -0.97 1.42 -0.65; O -0.59 -0.38 -2.42; Ti -2.19 -0.04 -1.67; Ti 0.27 2.78 0.05; Ti 2.62 0.26 1.03; O -2.22 0.87 1.71; O 1.71 2.12 -1.20; O -0.82 -0.84 2.82; Ti -0.78 1.21 2.76; Ti -1.36 -2.91 -0.57; Ti -2.61 -1.14 1.77; O -0.94 2.96 1.60; Ti 1.92 -2.94 0.43"}, "hops": [{"top_eV": 2.45, "neighbours_at_the_top_Å": "O 1.73, O 1.73, O 1.75, O 2.37", "next_site_eV": 0.65, "neighbours_there_Å": "O 1.75, O 1.79, O 1.79, O 1.92, O 2.03", "guest_moves_Å": 4.8, "film's_largest_move_Å": 2.0, "lesser_sites_passed": 7}, {"top_eV": 2.42, "neighbours_at_the_top_Å": "O 1.74, O 1.76, O 1.76, O 1.97, O 2.44", "next_site_eV": 1.04, "neighbours_there_Å": "O 1.73, O 1.74, O 1.78, O 1.80", "guest_moves_Å": 0.3, "film's_largest_move_Å": 1.5, "lesser_sites_passed": 2}, {"top_eV": 2.04, "neighbours_at_the_top_Å": "O 1.74, O 1.76, O 1.82, O 1.84", "next_site_eV": 1.26, "neighbours_there_Å": "O 1.80, O 1.83, O 1.86, O 1.92, O 1.98", "guest_moves_Å": 1.9, "film's_largest_move_Å": 0.9, "lesser_sites_passed": 2}, {"top_eV": 2.21, "neighbours_at_the_top_Å": "O 1.75, O 1.77, O 1.79, O 1.91", "next_site_eV": 0.88, "neighbours_there_Å": "O 1.78, O 1.85, O 1.85, O 1.86, O 1.87", "guest_moves_Å": 2.3, "film's_largest_move_Å": 2.1, "lesser_sites_passed": 3}, {"top_eV": 1.79, "neighbours_at_the_top_Å": "O 1.75, O 1.79, O 1.80, O 1.98, O 2.35, O 2.47", "next_site_eV": 0.6, "neighbours_there_Å": "O 1.84, O 1.85, O 1.88, O 1.95, O 1.97, O 1.99", "guest_moves_Å": 4.3, "film's_largest_move_Å": 1.4, "lesser_sites_passed": 7}, {"top_eV": 2.45, "neighbours_at_the_top_Å": "O 1.75, O 1.77, O 1.82, O 1.84", "next_site_eV": 2.08, "neighbours_there_Å": "O 1.71, O 1.73, O 1.78, O 1.78", "guest_moves_Å": 3.3, "film's_largest_move_Å": 1.0, "lesser_sites_passed": 3}], "film's_bonds_changed_at_the_end": {"broken": {"Ti–O": 4}, "made": {"Ti–O": 9}}, "lasting_change_in_the_film_eV": -0.62}}}, "run_times": ["further relaxations at one charge, in r²SCAN at the searches' cutoff, in our DFT code, 3 runs (109 atoms): 1,653 to 1,972 s each on 8 vCPUs (AMD EPYC, Intel Xeon).", "a stretch of the search for hops, in r²SCAN at the searches' cutoff, in our DFT code, 16 runs (109 atoms): 534 to 8,161 s each on 8 vCPUs (AMD EPYC, Intel Xeon).", "searches for saddles and their ends with a learned potential, and not DFT, 8 runs (109 atoms): 454 to 644 s each on one shared H100.", "saddles from proposed paths, in r²SCAN at the searches' cutoff, in our DFT code, 3 runs (109 atoms): 3,013 to 7,457 s each on 8 vCPUs (AMD EPYC).", "bands that could complete a lower chain, in r²SCAN at the searches' cutoff, in our DFT code, 3 runs (109 atoms): 14 to 35 s each on one H100.", "relaxations of the film with the guest taken out, in r²SCAN at the searches' cutoff, in our DFT code, 5 runs (108 atoms): 128 to 410 s each on 4 vCPUs (AMD EPYC, AMD EPYC 9755).", "single points in r²SCAN, with the search for lower states, in our DFT code, 14 runs (108 to 109 atoms): 162 to 756 s each on 8 vCPUs (AMD EPYC, AMD EPYC 9755, Intel Xeon).", "a stretch of the search for hops, in r²SCAN at the searches' cutoff, in our DFT code, 3 runs (109 atoms): 368 to 677 s each on one H100.", "single points in r²SCAN, then r²SCAN+rVV10, then PBEsol, with the search for lower states, in our DFT code, 9 runs (109 atoms): 150 to 207 s each on 8 vCPUs (AMD EPYC, AMD EPYC 9755, Intel Xeon).", "single points in HSE06, then DD-PBE0, with the search for lower states, in our DFT code, 3 runs (109 atoms): 15 to 21 s each on one H100.", "single points in HSE06, then DD-PBE0, with the search for lower states, in our DFT code, 6 runs (109 atoms): 14 to 25 s each on one H200.", "single point with r²SCAN, then the RPA, in our DFT code (109 atoms): 35 s on one H100.", "single point with r²SCAN, then the RPA, in our DFT code, 2 runs (109 atoms): 31 to 39 s each on one H200.", "saddles from proposed paths, in r²SCAN at the searches' cutoff, in our DFT code (109 atoms): 157 s on one H100."]}